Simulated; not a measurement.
{"formula": "CeTe3", "space_group": "Cmcm", "property": "relaxed structure and ground state", "method": {"name": "vdW-DF3-opt2", "program": "VASP 6.6.1", "in_general": "The crystal is relaxed with density functional theory in VASP, a plane-wave PAW code, using vdW-DF3-opt2, a nonlocal van der Waals functional, with spin. DFT starts from a learned potential's guess (PET-MAD or PET-OMat) where that lies near the starting structure, and from the starting structure too where the guess goes far. A few collinear magnetic orders are tried wherever a moment survives, and the relaxation keeps the starting symmetry unless such an order lowers it. All this is at 0 K, for perfectly ordered crystals, without zero-point energy, spin–orbit coupling or a Hubbard U. VASP gives the energies, forces and stresses, and our own optimiser moves the atoms and the cell, with the stress corrected for the finite cutoff.", "caveats": ["A partly filled f shell can have several states, which VASP didn't search, so this one may not be the lowest. We haven't tested this functional against measurements on such crystals.", "The ground state's runs didn't search the filling of the open d or f shell, so a state of lower energy, perhaps with a gap, may have been missed."]}, "notes": ["Ce's 4f electrons are in the valence. Functionals often place such levels poorly, and we haven't tested vdW-DF3-opt2 on them.", "A partly filled f shell can have several states, which VASP didn't search, so this one may not be the lowest. We haven't tested this functional against measurements on such crystals."], "structure": {"cell": {"a": 4.397, "b": 25.371, "c": 4.403}, "sites": [["Ce", "4c", 0, 0.1678, 0.25], ["Te", "4c", 0, 0.2966, 0.25], ["Te", "4c", 0, 0.5713, 0.25], ["Te", "4c", 0, 0.9289, 0.25]], "relaxed_in": "vdW-DF3-opt2", "starting_structure": "a calculated one from the Materials Project", "before_relaxation": {"space_group": "Cmcm", "cell": {"a": 4.391, "b": 26.255, "c": 4.393}, "sites": [["Ce", "4c", 0, 0.1689, 0.25], ["Te", "4c", 0, 0.2951, 0.25], ["Te", "4c", 0, 0.5741, 0.25], ["Te", "4c", 0, 0.9261, 0.25]]}}, "values": {"volume_Å3_per_atom": 30.7, "density_g_per_cm3": 7.07, "formation_energy_eV_per_atom": -0.987, "band_gap_eV": 0.0, "magnetic_order": "antiferromagnetic", "net_spin_moment_μB_per_formula_unit": 0.0, "largest_atomic_spin_moment_μB": 0.76}, "notes_on_the_results": {"notes": ["Relaxed CeTe₃: space group Cmcm, 8 atoms in the primitive cell, 30.70 Å³ per atom, 7.07 g/cm³", "Neighbours: Ce has 9 Te at 3.24 to 3.30 Å. Te1 has 5 Ce (4 at 3.24 and 1 at 3.27 Å). Te2 has 4 Te at 3.11 Å and 2 Ce at 3.29 Å. Te3 has 4 Te at 3.11 Å and 2 Ce at 3.30 Å.", "The strongest bonds, judged by their lengths, form layers, and the shortest contact between those is Te–Te at 4.22 Å.", "Formation energy: −0.987 eV per atom, from fcc Ce (space group Fm-3m) and trigonal Te (space group P3_121).", "Magnetism: antiferromagnetic, with no net moment. Spins are parallel out to 4.40 Å, and opposed in all of the Ce–Ce pairs at 5.20 Å and in none at 6.22 Å. The spins form alternating (010) layers, 4.2 to 8.5 Å apart. The pairs that Te bridges at over 140° are Ce–Te–Ce at 6.22 Å (148°), all parallel. The moments within atomic spheres, whose radii are about 0.4 of each atom's shortest bond and so grow with it, are Ce ±0.76 μB.", "This is the lowest state found from nine collinear starts. On the structure to which parallel spins first relaxed, rougher runs with fewer k-points give the states these energies in meV per Ce, by the share of Ce–Ce pairs that are opposed: this order (none at 4.33 Å, none at 4.43 Å, all at 5.18 Å, none at 6.20 Å and all at 8.70 Å), −16.3; none at 4.33 Å, none at 4.43 Å, all at 5.18 Å, none at 6.20 Å and none at 8.70 Å, −16.0; none at 4.33 Å, none at 4.43 Å, none at 5.18 Å, none at 6.20 Å and all at 8.70 Å, −14.4; all at 4.33 Å, all at 4.43 Å, half at 5.18 Å, none at 6.20 Å and half at 8.70 Å, −7.2; parallel, 0; none at 4.33 Å, all at 4.43 Å, half at 5.18 Å, all at 6.20 Å and none at 8.70 Å, +6.6. With each relaxed and with the full k-points, this state lies 8.3 meV per Ce below parallel spins. The list leaves out further states, from +6.6 up.", "Band gap (vdW-DF3-opt2): none, so it is a metal. The density of states at the Fermi level, averaged over about 0.1 eV, is 1.29 per eV per atom."]}, "run_times": {"this_calculation": ["VASP, vdW-DF3-opt2 single point, 7 runs (8 atoms, light settings): from 56 s (96 k-points) to 4.7 min (96 k-points, spin-polarised) on 16 vCPUs, summing to 19 min.", "VASP, vdW-DF3-opt2 single point, 6 runs (16 atoms, spin-polarised, light settings): from 2.5 min (50 k-points) to 14 min (48 k-points) on 32 vCPUs, summing to 46 min.", "The learned potential PET-OMat, finite-difference Hessian to precondition DFT's relaxation, 3 runs (8 atoms): 7 to 8 s each on 4 vCPUs (Intel Xeon), summing to 23 s.", "VASP, vdW-DF3-opt2 relaxation, 3 runs (8 atoms, spin-polarised): from 19 min (243 k-points, 5 steps) to 33 min (243 k-points, 4 steps) on 16 vCPUs (Intel Xeon), summing to 81 min.", "VASP, vdW-DF3-opt2 single point with band energies (8 atoms, 243 k-points, bands at 96 k-points, spin-polarised): 10 min on 16 vCPUs (Intel Xeon).", "Together these used 54 vCPU-hours."]}}